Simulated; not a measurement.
{"formula": "Ba2MgIn6", "space_group": "P-3m1", "property": "surface energy and work function", "of": {"face": "(1 0 -1 0)", "termination": "In, with Ba at 0.10 Å beneath it as cut"}, "method": {"name": "r²SCAN on a slab", "program": "dft", "known_error": "In our r²SCAN tests, work functions were 0.2 eV too low on average and up to 0.7 (37 faces of 16 crystals), and five elements' mean surface energies within 21% of measurement; compounds' are untested."}, "notes": ["The surface stress is rough: in our test on one face of a metal, it went from 0.8 to 1.9 N/m with the mesh and the thickness.", "The cut breaks 17.4 Ba–In (3.63 to 4.00 Å), 8.7 In–In (3.20 Å), 4.4 Ba–Ba (4.34 Å) and 4.4 Ba–Mg (4.01 Å) bonds per nm², for the two new faces together.", "The slab is bare and stoichiometric. A learned potential (PET-OMat) chose its cut and starting positions, from which r²SCAN relaxed it. A reconstruction may have been missed, and no other thickness was tried."], "values": {"surface_energy_J_per_m2": 0.51, "work_function_eV": 2.91, "tensile_surface_stress_averaged_over_directions_N_per_m": 0.9, "outer_atoms_move_out_from_slab_middle_A": {"In": -0.09}}, "structure": {"cell": {"a": 6.747, "c": 6.799}, "sites": [["Ba", "2d", "1/3", "2/3", 0.1409], ["Mg", "1a", 0, 0, 0], ["In", "6i", 0.1754, 0.8246, 0.663]], "relaxed_in": "r²SCAN", "starting_structure": "a calculated one from the Alexandria database", "slab": {"atoms": 27, "thickness_A": 17.5, "surface_cell": {"a": 6.8, "b": 6.75, "gamma": 90.0}}}, "ground_state": {"method": "r²SCAN", "program": "dft", "energy_above_hull_meV_per_atom": 59, "magnetic_order": "none"}, "run_times": {"this_property": ["The learned potential PET-OMat, first guess at the structure, which DFT may not use (9 atoms): 9 s on 4 vCPUs (AMD EPYC).", "The learned potential PET-OMat, screening and relaxations of candidate slabs, 3 runs (at most 112 atoms): from 41 s (1 face) to 2.2 min (13 faces) on 16 vCPUs, summing to 3.7 min.", "r²SCAN relaxation in a fixed cell, 5 runs (cell with vacuum): from 18 s (18 atoms, 36 k-points, 5 steps) to 3.8 min (54 atoms, 12 k-points, 7 steps) on 16 vCPUs, summing to 8.1 min.", "r²SCAN single point, 10 runs: from 14 s (9 atoms, 810 k-points) to 3.2 min (54 atoms, 24 k-points, cell with vacuum) on 16 vCPUs, summing to 10 min.", "Together these used 5.8 vCPU-hours.", "These runs were for 5 cuts of its faces together."]}}